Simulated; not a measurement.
{"formula": "NH4Te2", "space_group": "I-42m", "property": "optical response and colour of a metal", "method": {"name": "r²SCAN+rVV10", "program": "dft", "known_error": "In our tests on 21 metals, its reflectance near 633 nm missed the measured one by 4 percentage points in the median, but by 19 to 28 in copper, TiN and AuAl₂, and in an earlier test by 38 in VN."}, "notes": ["The spectrum is that of independent particles, without local fields or spin–orbit coupling. The free electrons' damping isn't calculated, but taken as 0.1 eV. The transitions between bands are smeared by 0.1 eV, and their lifetimes, which would smooth peaks and dips, are left out.", "Local fields would change ε most for light polarised perpendicular to its layers.", "The lowest plasmon is taken as the first energy at which ε₁ rises through zero with an ε₂ under 2, or under 5 if that zero is sharp. The strongest peak of energy loss can lie far higher."], "structure": {"cell": {"a": 4.473, "c": 11.614}, "sites": [["N", "2a", 0, 0, 0], ["H", "8i", 0.1303, 0.1303, 0.0529], ["Te", "4d", 0, 0.5, 0.25]], "relaxed_in": "r²SCAN+rVV10", "starting_structure": "a calculated one from the Open Quantum Materials Database"}, "values": {"unscreened_plasma_energy_of_free_electrons_eV": 6.71, "least_unscreened_plasma_energy_over_polarisations_eV": 0.29, "polarisation_of_plasmon_and_onset": "across c", "lowest_plasmon_eV": 3.97, "interband_onset_eV": null, "width_of_clear_window_above_plasmon_eV": 0.17, "reflectance_percent": {"450 nm": 68, "550 nm": 69, "633 nm": 69, "650 nm": 69}, "permittivity_at_633_nm": {"ε1": -9.1, "ε2": 0.87}, "interband_ε2": {"0.5 eV": 25, "0.75 eV": 5.2, "1 eV": 1.9, "1.25 eV": 0.95, "1.5 eV": 0.56, "2 eV": 0.26, "3 eV": 0.12, "5 eV": 3.2}, "plasmonic_quality_−ε1/ε2_at_633_nm": 11, "colour_CIELAB": {"L*": 86, "a*": 0, "b*": 0, "C*": 0}, "sunlight_absorbed_by_an_opaque_piece_percent": 32, "daylight_through_a_10_nm_film_percent": 66, "width_of_hyperbolic_range_eV": 3.62, "absorption_of_a_small_sphere_in_water_um2_per_um3": {"400 to 700 nm": 15, "700 to 1350 nm": 0.38}, "mean_interband_ε2_from_800_to_2500_nm": 4.5}, "ground_state": {"method": "r²SCAN+rVV10", "program": "dft", "energy_above_hull_meV_per_atom": 27, "magnetic_order": "none"}, "notes_on_the_results": {"notes": ["A reflectance is a flat surface's at normal incidence, and the colour is that of its mirror reflection in daylight. They and ε are means over polarisations. The film is free-standing, and the sunlight is AM1.5G. The sphere is far smaller than the wavelength, and a value for a range is a mean over photon energy.", "The crystal is so anisotropic that the film is calculated from the whole tensor of ε, and not from its mean. The film's value is the daylight that passes through flat grains which are much wider than the wavelength, averaged over all their orientations, for unpolarised light that falls face on. A single crystal 10 nm thick would pass 33 to 78%, depending on its orientation. A film whose grains are far smaller than its thickness would pass 61%, by Bruggeman's effective medium. We haven't tested either model of the grains against a measured film, and grains of a size between them can give a value outside both.", "The free electrons' plasma energy is 6.71 eV (8.2 across c and 0.3 along c). The plasmon is given for light polarised across c, where the crystal conducts best. With the transitions between bands, the lowest plasmon lies at 3.97 eV, where that polarisation's ε₁ rises through zero and ε₂, with the free electrons' part, is 0.30. By axis, the lowest plasmons are: 3.97 eV across c and none under 8 eV along c.", "Up to 8 eV, the mean ε₂ of the transitions between bands has local peaks of 26 at 0.5 eV, 6.1 at 5.9 eV and 5.2 at 7.2 eV. For light polarised across c, the ε₂ of the transitions between bands is already over 1 at 0.3 eV, the lowest energy that is looked at, so no onset is given. But it falls under 1 higher up. Counting only energies below 5 eV, it stays there longest from 1.41 eV, and that stretch ends at 4.14 eV. It stays under 1 from the plasmon up to 4.14 eV, which is a clear window of 0.17 eV.", "At 633 nm, by axis, ε is −16 + 1.3i across c and 4.6 + 0.03i along c. Depending on the polarisation, it reflects 96% across c and 13% along c, a contrast of 83 points.", "Between 0.5 and 5 eV, a small sphere of it in water absorbs with its most prominent peak at 3.22 eV, where its cross-section for each volume is 709 μm² per μm³ and ε is −3.5 + 0.32i for the polarisation that absorbs most. The sphere's plasmon needs ε₁ near −3.5 and a small ε₂.", "From 0.3 eV, the lowest energy that is looked at, to 3.92 eV the crystal is hyperbolic: ε₁ is negative for one polarisation and positive for another, and in both larger in size than ε₂. The loss matters least at 2.56 eV, where ε is −7.9 + 0.60i across c and 4.9 + 0.06i along c. Its upper end is set by the negative ε₁, and just beyond it ε is −0.25 + 0.27i across c."]}, "run_times": {"this_property": ["r²SCAN+rVV10 single point with independent-particle optics (7 atoms, 512 k-points, 58 bands, k·p interpolation between the k-points): 49 s on 4 vCPUs (Intel Xeon)."]}}